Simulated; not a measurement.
{"formula": "C7H6CdN4S2", "space_group": "P2_1/c", "property": "refractive index and optical absorption", "method": {"name": "r²SCAN+rVV10 by independent particles, moved to HSE06's gap, without excitons, local fields, phonons or spin–orbit coupling", "program": "dft", "known_error": "In our tests on 54 crystals with direct gaps over 1.2 eV, it missed the refractive index measured below the gap by 3% on average, while Abbe numbers were about a quarter too high, and absorption near the edge was often only half the measured."}, "notes": ["Local fields, which are strong in a molecule or a molecular ion, would lower the index most along its bonds, and can halve the birefringence.", "The onsets share the error of HSE06's gap. In our tests on 150 semiconductors to which it gave 1 to 4 eV, HSE06 missed the measured gap by 0.3 eV on average, and was up to about 1 eV too narrow in ionic ones.", "Coordinates of k are in the reciprocal axes of the conventional cell.", "The remaining notes are on the crystal's structure and ground state.", "The gap in r²SCAN+rVV10 is typically 20 to 30% too narrow, by our tests."], "values": {"refractive_index_at_long_wavelengths": 1.84, "electronic_permittivity": 3.38, "refractive_index_at_589_nm": 1.89, "refractive_index_at_589_nm_by_polarisation": {"at 8° from a": 1.79, "nearly perpendicular to the ab plane": 1.87, "along b": 2.0}, "birefringence_at_long_wavelengths": 0.195, "birefringence_at_589_nm": 0.213, "abbe_number": 22, "onset_of_direct_absorption_at_1_per_μm_eV": 3.71, "onset_above_band_gap_eV": 0.04, "onset_of_direct_absorption_at_10_per_μm_eV": 3.98, "direct_absorption_at_589_nm_per_μm": 0, "efficiency_of_an_ideal_solar_cell_0.5_μm_thick_by_direct_absorption_percent": 0.5}, "structure": {"cell": {"a": 8.218, "b": 9.474, "c": 14.899, "beta": 119.24}, "sites": [["Cd", "4e", 0.2308, 0.2175, 0.3772], ["C", "4e", 0.1059, 0.2075, 0.5527], ["C", "4e", 0.1056, 0.2288, 0.6443], ["C", "4e", 0.1754, 0.5572, 0.2901], ["C", "4e", 0.334, 0.1261, 0.0996], ["C", "4e", 0.3348, 0.1025, 0.1927], ["C", "4e", 0.3241, 0.614, 0.9784], ["C", "4e", 0.4622, 0.5028, 0.7685], ["N", "4e", 0.2008, 0.0452, 0.8394], ["N", "4e", 0.2206, 0.1787, 0.2143], ["N", "4e", 0.2225, 0.2207, 0.0314], ["N", "4e", 0.2624, 0.5061, 0.9374], ["H", "4e", 0.0126, 0.1326, 0.4959], ["H", "4e", 0.0125, 0.1702, 0.6626], ["H", "4e", 0.406, 0.5411, 0.8168], ["H", "4e", 0.4275, 0.0682, 0.0809], ["H", "4e", 0.4022, 0.5461, 0.1821], ["H", "4e", 0.4838, 0.5919, 0.7291], ["S", "4e", 0.1484, 0.7009, 0.2238], ["S", "4e", 0.3994, 0.7331, 0.5331]], "relaxed_in": "r²SCAN+rVV10", "starting_structure": "a measured one from the Crystallography Open Database"}, "ground_state": {"method": "r²SCAN+rVV10", "program": "dft", "energy_above_hull_meV_per_atom": 240, "magnetic_order": "none"}, "notes_on_the_results": {"notes": ["Every transition is moved up by 0.90 eV, which makes the least direct gap 3.71 eV, as in HSE06. The band gap in HSE06 is 3.66 eV, and without phonons nothing is absorbed between the two.", "The transition across r²SCAN+rVV10's least direct gap, at the zone-boundary point k = (0.5, 0, 0), is forbidden or nearly so: its Kane energy 2|p|²/m is under 0.01 eV. The first transition at that point whose mean Kane energy is 1 eV or more lies 1.43 eV higher.", "The polarisations' onsets lie close together: their spread, from where one reaches 1 per μm to where all do, is 0.08 eV.", "Up to 11 eV, the mean ε₂, smoothed by 0.1 eV, has peaks of 0.86 at 4.0 eV, 3.3 at 5.1 eV, 6.4 at 6.8 eV and 2.5 at 8.0 eV."]}, "run_times": {"this_property": ["HSE06 single point with band energies (80 atoms, 6 k-points, bands at 7 k-points): 39 s on 32 vCPUs (AMD EPYC).", "r²SCAN+rVV10 single point with independent-particle optics (80 atoms, 24 k-points, 12-point k-mesh for the optics, 395 bands, k·p interpolation between the k-points): 76 s on 16 vCPUs (AMD EPYC).", "r²SCAN+rVV10 single point with independent-particle optics (80 atoms, 24 k-points, 1 k-point for the optics, 120 empty bands): 47 s on 16 vCPUs (AMD EPYC).", "Together these used 54 vCPU-minutes."]}}